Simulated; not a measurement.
{"formula": "Rh2GeBi", "space_group": "Pmc2_1", "property": "relaxed structure and formation energy", "method": {"name": "r²SCAN", "program": "dft", "known_error": "On compounds other than oxides and halides in our tests, it missed measured formation enthalpies by 0.06 eV per atom and volumes by 1.6% on average. Its competing phases and elements may have used any of our builds. Put on one zero, their energies agreed within 0.13 meV per atom in nine of ten, but about one magnetic run in fifty ended in another state."}, "notes": ["A learned potential took the relaxation's first steps, and DFT finished it. No distortion of lower symmetry was looked for, except any that an order of spins or orbitals brings, so the crystal may be unstable against one.", "The values with spin–orbit coupling rest on a further run, with no atom moved. All the others leave it out. In our tests on four compounds of Pb, formation energies lay 0.12 eV per atom below measured enthalpies on average without the coupling, and 0.03 below with it.", "The hull is built from a list of measured and predicted phases of these elements, in the same method. Most of those were relaxed by a learned potential and then loosely by DFT, which in a few left the potential's cell as it was.", "In our tests the cohesive energies of 22 transition metals missed by 0.4 eV per atom on average, and a compound carries its elements' errors in proportion.", "Without spin–orbit coupling, which lowers free atoms of Tl, Pb, Bi and Po, the cohesive energy is too high.", "The states at the Fermi level are averaged over about 0.1 eV.", "A label such as Rh1 counts that element's sites, in the structure's order.", "The formation energy is relative to fcc Rh, diamond Ge and rhombohedral Bi.", "Our list of phases has no other structure of this formula, so none was compared."], "values": {"formation_energy_eV_per_atom": -0.325, "energy_above_hull_meV_per_atom": 81, "cohesive_energy_eV_per_atom": 4.59, "band_gap_eV": 0.0, "states_at_fermi_level_per_eV_per_atom": 0.18, "unenhanced_sommerfeld_coefficient_mJ_per_K2_per_mol_of_atoms": 0.42, "density_g_per_cm3": 11.14, "volume_Å3_per_atom": 18.17, "magnetic_order": "none", "formation_energy_with_spin_orbit_eV_per_atom": -0.283, "band_gap_with_spin_orbit_eV": 0.0, "states_at_fermi_level_with_spin_orbit_per_eV_per_atom": 0.19, "dimensions_of_bonding": 3, "is_polar": true, "nearest_neighbours_Å": {"Rh–Ge": 2.37, "Rh–Bi": 2.68}, "neighbours": {"Rh1": "1 Ge at 2.37 Å, 4 Bi (2 at 2.68 and 2 at 2.75 Å) and 4 Rh (2 at 3.14 and 2 at 3.15 Å)", "Rh2": "4 Ge (2 at 2.50 and 2 at 2.59 Å), 2 Bi at 2.73 Å and 4 Rh (2 at 2.92 and 2 at 3.15 Å)", "Ge": "5 Rh (1 at 2.37, 2 at 2.50 and 2 at 2.59 Å)", "Bi": "6 Rh (2 at 2.68, 2 at 2.73 and 2 at 2.75 Å)"}, "shortest_distances_of_other_pairs_Å": {"Ge–Bi": 3.31, "Ge–Ge": 3.39, "Bi–Bi": 3.59}, "lowest_mixture_of_other_formulas": [{"formula": "Rh3Ge2", "space_group": "P-3m1", "share_of_atoms": 0.625, "formation_energy_eV_per_atom": -0.516, "structure_is_by_analogy": true}, {"formula": "RhBi2", "space_group": "P2_1/c", "share_of_atoms": 0.375, "formation_energy_eV_per_atom": -0.22, "structure_is_from": "the Materials Project"}], "energy_above_that_mixture_meV_per_atom": 81}, "structure": {"cell": {"a": 3.755, "b": 6.697, "c": 5.78}, "sites": [["Rh", "2a", 0, 0.0914, 0], ["Rh", "2b", 0.5, 0.4683, 0.0304], ["Ge", "2a", 0, 0.3677, 0.7442], ["Bi", "2b", 0.5, 0.1591, 0.3386]], "relaxed_in": "r²SCAN", "before_relaxation": {"source": "a calculated one from the Open Quantum Materials Database", "space_group": "Pmc2_1", "cell": {"a": 3.795, "b": 6.757, "c": 5.816}, "sites": [["Rh", "2a", 0, 0.0902, 0], ["Rh", "2b", 0.5, 0.4656, 0.0259], ["Ge", "2a", 0, 0.3676, 0.7417], ["Bi", "2b", 0.5, 0.1601, 0.3393]]}}, "notes_on_the_results": {"notes": ["No lower state came from starting with parallel spins."]}, "run_times": {"relaxation_and_ground_state": ["The learned potential PET-MAD, first guess at the structure, which DFT may not use (8 atoms): 13 s on 4 vCPUs (AMD EPYC).", "r²SCAN single point, 5 runs (8 atoms): from 16 s (60 k-points, spin-polarised) to 41 s (588 k-points) on 4 vCPUs (Intel Xeon), summing to 2.5 min.", "r²SCAN relaxation (8 atoms, 240 k-points, 7 steps): 21 s on 16 vCPUs (Intel Xeon).", "r²SCAN single point with band energies (8 atoms, 320 k-points, bands at 256 k-points): 22 s on 16 vCPUs (Intel Xeon).", "r²SCAN single point with density of states (8 atoms, 160 k-points, 1,280-point k-mesh for the density of states): 15 s on 16 vCPUs (Intel Xeon).", "r²SCAN+SOC single point with density of states (8 atoms, 160 k-points, 1,280-point k-mesh for the density of states): 65 s on 16 vCPUs (Intel Xeon).", "Together these used 44 vCPU-minutes."]}}